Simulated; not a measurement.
{"formula": "Y8P4S3", "space_group": "C2/m", "property": "orbital make-up of the electronic states", "method": {"name": "r²SCAN, with Löwdin's projections of the states", "program": "our DFT code", "known_error": "In our tests on 61 crystals, our DFT code and VASP agreed within 0.05 eV on a centre and 1 point on a share nine times in ten, but another choice of orbitals often changes a share by 10 to 60% of itself, and typically moves a centre by 0.1 eV, or by 0.3 for an early metal's d and 0.7 for a metal's p."}, "notes": ["Our DFT code projects the states on free atoms' orbitals, made orthogonal by Löwdin's method, and our own script averages over energy, so counts and shares are approximate.", "A shell's centre is the mean energy of the middle 80% of its filled states, over all its element's atoms, and its marks are the means around their 10% and 90% points. Its count includes its share of the bonds, so a formally empty shell has one too.", "Energies are from the Fermi level, and states are counted down to −17 eV. A shell may have gaps between its marks, so its centre is a mean and needn't be a level. Weight in a distant band can pull a mark far out, and the centre too.", "Densities of states are of both spins, and are converged to about 5%, except beside narrow peaks and in dips. Those at the Fermi level are averaged over about 0.1 eV, so beside a steep edge they take in its tail.", "The rest of the states lies in shells that aren't named, such as most elements' outer s, or in no orbital, as between the atoms. Most metals' empty p shells aren't projected on, so their neighbours' counts and shares take in part of that weight.", "The d shell of Y is wide enough to take in part of the neighbours' states, so its weight in the filled states and at the Fermi level can be too high."], "structure": {"cell": {"a": 11.16, "b": 11.18, "c": 7.891, "beta": 134.84}, "sites": [["Y", "4g", 0, 0.2464, 0], ["Y", "4h", 0, 0.2531, 0.5], ["Y", "4i", 0.247, 0, 0.49], ["Y", "4i", 0.25, 0, 0.0032], ["P", "2a", 0, 0, 0], ["P", "2d", 0, 0.5, 0.5], ["P", "4e", 0.25, 0.25, 0], ["S", "2c", 0, 0, 0.5], ["S", "4f", 0.25, 0.25, 0.5]], "relaxed_in": "r²SCAN", "starting_structure": "a calculated one from the Alexandria database"}, "values": {"filled_shells": {"Y 4d": {"electrons_per_atom": 2.1, "centre_eV": null, "lower_mark_eV": null, "upper_mark_eV": -0.4}, "P 3p": {"electrons_per_atom": 4.0, "centre_eV": -3.23, "lower_mark_eV": -4.4, "upper_mark_eV": -2.4}, "S 3p": {"electrons_per_atom": 4.7, "centre_eV": -5.12, "lower_mark_eV": -5.9, "upper_mark_eV": -3.9}}, "states_at_the_fermi_level_per_eV_per_atom": 0.43, "mean_states_per_eV_per_atom_in_ranges_from_the_fermi_level": {"−1.5 to 0 eV": 0.27, "−0.3 to 0 eV": 0.34, "0 to 0.3 eV": 0.39, "0 to 1.5 eV": 0.46}, "shares_at_the_fermi_level_percent": {"Y 4d": 85, "P 3p": 5, "S 3p": 3, "the rest": 7}, "states_at_the_fermi_level_per_eV_per_atom_of_its_element": {"Y 4d": 0.68, "P 3p": 0.085, "S 3p": 0.072}}, "ground_state": {"method": "r²SCAN", "program": "our DFT code", "energy_above_hull_meV_per_atom": 18, "magnetic_order": "none"}, "notes_on_the_results": {"notes": ["Part of Y 4d lies far down, among the s bands, which pull its lower mark down to −9.3 eV, and can pull its centre too, which comes out at −3.35 eV, so neither is given as a value.", "Within 1.5 eV of the Fermi level the density of states, per eV and atom and averaged over about 0.1 eV, is highest (0.69) at the upper end of that range. Unaveraged, it is under 0.002, as in a gap or a very light band, from about −1.62 to −1.42 eV."]}, "run_times": {"this_property": ["Our DFT code, r²SCAN single point with density of states (15 atoms, 252 k-points, 1,200-point k-mesh for the density of states): 74 s on 16 vCPUs (AMD EPYC)."]}}